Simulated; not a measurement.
{"formula": "NiCr2GeO6", "space_group": "R3", "property": "band gap", "method": {"name": "HSE06, without phonons or spin–orbit coupling", "program": "dft", "known_error": "In our tests on 44 magnetic insulators of 3d metals, HSE06 missed the measured gap, mostly an edge of absorption, by 0.7 eV on average, and was usually too wide."}, "notes": ["Excitations within a partly filled d shell can absorb light far below this gap.", "Coordinates of k are in the reciprocal axes of the conventional cell.", "The remaining notes are on the crystal's structure and ground state.", "r²SCAN+U can choose the wrong magnetic order, or give one to a crystal that really has none."], "structure": {"cell": {"a": 4.976, "c": 13.542}, "sites": [["Ni", "3a", 0, 0, 0], ["Cr", "3a", 0, 0, 0.2026], ["Cr", "3a", 0, 0, 0.704], ["Ge", "3a", 0, 0, 0.505], ["O", "9b", 0.0104, 0.357, 0.7755], ["O", "9b", 0.045, 0.6753, 0.2689]], "relaxed_in": "r²SCAN+U (U = 2.4 eV on Ni and 1 eV on Cr)", "starting_structure": "a calculated one from the Alexandria database"}, "values": {"band_gap_eV": 4.42, "gap_type": "direct", "valence_top_at": "zone-boundary point k = (0, 0.5, 1)", "conduction_bottom_at": "zone-boundary point k = (0, 0.5, 1)", "least_direct_gap_eV": 4.42, "sizes_of_the_largest_moments_within_atomic_spheres_μB": {"Cr": 2.51, "Ni": 1.68}}, "ground_state": {"method": "r²SCAN+U", "program": "dft", "energy_above_hull_meV_per_atom": 25, "band_gap_eV": 2.95, "magnetic_order": "ferrimagnetic"}, "notes_on_the_results": {"notes": ["Both edges belong to the majority spin."]}, "run_times": {"this_property": ["HSE06 single point with band energies (10 atoms, 81 k-points, bands at 7 k-points, spin-polarised): 38 s on 16 vCPUs (AMD EPYC)."]}}